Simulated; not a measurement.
{"formula": "IrPd2Al3", "space_group": "P4/mmm", "property": "plasma frequency and Fermi velocity", "method": {"name": "r²SCAN", "program": "The DFT code and BoltzTraP2 26.3.1", "known_error": "In our tests on 28 metals, its plasma frequencies missed the measured ones by 13% in the median and were mostly too high, most of all in the magnets Fe and FeSn, at 1.7 and 2.6 times the measured."}, "notes": ["BoltzTraP2 interpolated the bands from 576 irreducible k-points. The sums over the Fermi surface are at 300 K, without spin–orbit coupling. The plasma frequency is Drude's, unscreened. All electrons are taken to have one mean free path λ, which isn't calculated. Correlations that make electrons heavier are left out."], "structure": {"cell": {"a": 2.968, "c": 9.493}, "sites": [["Ir", "1a", 0, 0, 0], ["Pd", "2g", 0, 0, 0.3296], ["Al", "1d", 0.5, 0.5, 0.5], ["Al", "2h", 0.5, 0.5, 0.1618]], "relaxed_in": "r²SCAN", "starting_structure": "a calculated one from the Alexandria database"}, "values": {"plasma_frequency_eV": 5.99, "rms_fermi_velocity_1e5_m_per_s": 8.92, "resistivity_times_mean_free_path_1e-16_ohm_m2": 12.7, "lowest_plasma_frequency_eV": 5.88, "highest_plasma_frequency_eV": 6.05, "resistivity_times_mean_free_path_along_best_axis_1e-16_ohm_m2": 11.9, "resistivity_times_mean_free_path_along_worst_axis_1e-16_ohm_m2": 14.6}, "ground_state": {"method": "r²SCAN", "program": "dft", "energy_above_hull_meV_per_atom": 29, "magnetic_order": "none"}, "notes_on_the_results": {"notes": ["The plasma frequency is 6.05 eV in the ab plane and 5.88 along c, with a root mean square of 5.99. On their own k-mesh, these sums have 0.24 states per eV and atom at the Fermi level.", "The resistivity times λ is 11.9 × 10⁻¹⁶ Ω m² in the ab plane and 14.6 along c, with a harmonic mean of 12.7."]}, "run_times": {"this_property": ["r²SCAN single point with band energies, 4 runs (6 atoms, 588 k-points): from 9 s (bands at 234 k-points) to 14 s (bands at 320 k-points) on 4 vCPUs (AMD EPYC), summing to 46 s.", "r²SCAN single point with band energies (6 atoms, 588 k-points, bands at 576 k-points): 7 s on 16 vCPUs (AMD EPYC).", "BoltzTraP2, band interpolation and Boltzmann transport, 3 runs (6 atoms, 4 bands): from 9 s (98 irreducible k-points) to 10 s (234 irreducible k-points) on 4 vCPUs (AMD EPYC), summing to 28 s.", "Together these used 6.8 vCPU-minutes."]}}